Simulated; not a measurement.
{"formula": "PtAu3Sn6", "space_group": "P2_1/c", "property": "plasma frequency and Fermi velocity", "method": {"name": "r²SCAN", "program": "The DFT code and BoltzTraP2 26.3.1", "known_error": "In our tests on 28 metals, its plasma frequencies missed the measured ones by 13% in the median and were mostly too high, most of all in the magnets Fe and FeSn, at 1.7 and 2.6 times the measured."}, "notes": ["BoltzTraP2 interpolated the bands from 2350 irreducible k-points. The sums over the Fermi surface are at 300 K, without spin–orbit coupling. The plasma frequency is Drude's, unscreened. All electrons are taken to have one mean free path λ, which isn't calculated. Correlations that make electrons heavier are left out."], "values": {"plasma_frequency_eV": 3.79, "rms_fermi_velocity_1e5_m_per_s": 6.1, "resistivity_times_mean_free_path_1e-16_ohm_m2": 22.2, "lowest_plasma_frequency_eV": 3.64, "highest_plasma_frequency_eV": 4.07, "resistivity_times_mean_free_path_along_best_axis_1e-16_ohm_m2": 20.2, "resistivity_times_mean_free_path_along_worst_axis_1e-16_ohm_m2": 24.2}, "structure": {"cell": {"a": 7.196, "b": 6.65, "c": 12.148, "beta": 125.1}, "sites": [["Pt", "2a", 0, 0, 0], ["Au", "2d", 0.5, 0, 0.5], ["Au", "4e", 0.2301, 0.1453, 0.752], ["Sn", "4e", 0.0819, 0.1683, 0.411], ["Sn", "4e", 0.2144, 0.6708, 0.4012], ["Sn", "4e", 0.4054, 0.5152, 0.7411]], "relaxed_in": "r²SCAN", "starting_structure": "a calculated one from the Alexandria database"}, "ground_state": {"method": "r²SCAN", "program": "dft", "energy_above_hull_meV_per_atom": 54, "magnetic_order": "none"}, "notes_on_the_results": {"notes": ["The plasma frequency is 4.07 eV at 7° from the normal to the ab plane, 3.65 along b and 3.64 at 7° from a, with a root mean square of 3.79. On their own k-mesh, these sums have 0.35 states per eV and atom at the Fermi level.", "The resistivity times λ is 20.2 × 10⁻¹⁶ Ω m² at 9° from the normal to the ab plane, 22.6 at 9° from a and 24.2 along b, with a harmonic mean of 22.2."]}, "run_times": {"this_property": ["r²SCAN single point with band energies, 11 runs (20 atoms, 96 k-points): from 35 s (bands at 53 k-points) to 2.1 min (bands at 783 k-points) on 16 vCPUs (Intel Xeon), summing to 16 min.", "BoltzTraP2, band interpolation and Boltzmann transport, 5 runs (20 atoms, 8 bands): from 4 s (344 irreducible k-points) to 25 s (2,350 irreducible k-points) on 4 vCPUs (AMD EPYC), summing to 44 s.", "Together these used 4.3 vCPU-hours."]}}